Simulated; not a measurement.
{"formula": "LuTiO3Cl", "space_group": "C2/m", "property": "orbital make-up of the electronic states", "method": {"name": "r²SCAN, with Löwdin's projections of the states", "program": "our DFT code", "known_error": "In our tests on 61 crystals, our DFT code and VASP agreed within 0.05 eV on a centre and 1 point on a share nine times in ten, but another choice of orbitals often changes a share by 10 to 60% of itself, and typically moves a centre by 0.1 eV, or by 0.3 for an early metal's d and 0.7 for a metal's p."}, "notes": ["Our DFT code projects the states on free atoms' orbitals, made orthogonal by Löwdin's method, and our own script averages over energy, so counts and shares are approximate.", "A shell's centre is the mean energy of the middle 80% of its filled states, over all its element's atoms, and its marks are the means around their 10% and 90% points. Its count includes its share of the bonds, so a formally empty shell has one too.", "What a shell has below the lowest energy that is counted, as in the 2s bands of N, O and F, is left out, so its count can be short.", "Energies are from the valence-band top, and states are counted down to −12 eV. A shell may have gaps between its marks, so its centre is a mean and needn't be a level. Weight in a distant band can pull a mark far out, and the centre too.", "The shares of the highest filled and the lowest empty state are means over any states that are degenerate with them. Those within 0.3 eV can differ, since a flatter band nearby can outweigh that state.", "The rest of the states lies in shells that aren't named, such as most elements' outer s, or in no orbital, as between the atoms. Most metals' empty p shells aren't projected on, so their neighbours' counts and shares take in part of that weight.", "The d shell of Lu is wide enough to take in part of the neighbours' states, so its weight in the filled states can be too high.", "r²SCAN puts Lu's filled 4f levels too high, so their centre is too shallow, and their share of the highest filled states can be too high.", "These states are calculated without spin–orbit coupling, which would split Lu 4f.", "The remaining notes are on the crystal's structure and ground state.", "In a wide-gap oxide of Ti, V, Nb, Ta, Mo or W, the gap in r²SCAN is typically 0 to 15% below the measured edge of absorption, by our tests."], "values": {"filled_shells": {"Lu 5d": {"electrons_per_atom": 1.2, "centre_eV": -2.42, "lower_mark_eV": -3.7, "upper_mark_eV": -0.7}, "Lu 4f": {"electrons_per_atom": 14.0, "centre_eV": -1.82, "lower_mark_eV": -2.2, "upper_mark_eV": -1.3}, "Ti 3d": {"electrons_per_atom": 1.9, "centre_eV": -2.92, "lower_mark_eV": -4.1, "upper_mark_eV": -1.0}, "O 2p": {"electrons_per_atom": 4.9, "centre_eV": -2.04, "lower_mark_eV": -3.8, "upper_mark_eV": -0.4}, "Cl 3p": {"electrons_per_atom": 5.4, "centre_eV": -1.68, "lower_mark_eV": -3.1, "upper_mark_eV": -0.4}}, "shares_within_0.3_eV_of_the_valence_band_top_percent": {"O 2p": 67, "Cl 3p": 23, "Lu 4f": 7, "Lu 5d": 2, "Ti 3d": 1, "the rest": 1}, "shares_within_0.3_eV_of_the_conduction_band_bottom_percent": {"Ti 3d": 88, "O 2p": 9, "Lu 5d": 1, "the rest": 2}, "shares_of_the_highest_filled_state_percent": {"O 2p": 56, "Cl 3p": 37, "Lu 4f": 5, "Ti 3d": 1, "Lu 5d": 1, "the rest": 1}, "shares_of_the_lowest_empty_state_percent": {"Ti 3d": 88, "O 2p": 8, "Lu 5d": 3}}, "structure": {"cell": {"a": 9.798, "b": 3.832, "c": 9.617, "beta": 106.55}, "sites": [["Lu", "4i", 0.2262, 0, 0.2034], ["Ti", "4i", 0.3824, 0, 0.5731], ["O", "4i", 0.1692, 0, 0.4333], ["O", "4i", 0.3484, 0, 0.7542], ["O", "4i", 0.422, 0, 0.3734], ["Cl", "4i", 0.1141, 0, 0.9066]], "relaxed_in": "r²SCAN", "starting_structure": "a calculated one from the Materials Project"}, "ground_state": {"method": "r²SCAN", "program": "our DFT code", "energy_above_hull_meV_per_atom": 0, "magnetic_order": "none"}, "run_times": {"this_property": ["Our DFT code, r²SCAN single point with density of states (12 atoms, 147 k-points, 1,536-point k-mesh for the density of states): 53 s on 16 vCPUs (Intel Xeon)."]}}